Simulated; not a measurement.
{"formula": "Ba3SrNb2O9", "space_group": "P-3m1", "property": "dielectric response", "method": {"name": "r²SCAN perturbation theory, at 0 K", "program": "dft", "known_error": "In our tests against measurements, in r²SCAN, electronic permittivities under 5, in transition metals' compounds, were typically 10% off (4 crystals)."}, "notes": ["The indices and the reflectance, at normal incidence, hold well below the gap and above the vibrations, and the polarisability is by Clausius and Mossotti's relation. A single permittivity is a mean over directions, and the single index and the reflectance follow from the mean electronic permittivity. The principal indices are listed lowest first, and the birefringence is their spread.", "Tensors have x along a and y in the plane of a and b, and a Born tensor is that of the atom at its site's listed position, with a row for each direction of the field. An element's sites are numbered in the structure's order.", "The listed frequencies are harmonic, at Γ and transverse, with each degenerate set given once, and a negative one is imaginary. Stability away from Γ wasn't calculated.", "The remaining notes are on the crystal's structure and ground state.", "A real form can lie above another if it is made at high pressure or temperature. DFT can also misrank two forms, as r²SCAN puts rutile above anatase, and hcp Co above bcc.", "In a wide-gap oxide of Ti, V, Nb, Ta, Mo or W, the gap in r²SCAN is typically 0 to 15% below the measured edge of absorption, by our tests."], "values": {"static_permittivity": null, "electronic_permittivity": 4.23, "ionic_permittivity": null, "refractive_index": 2.06, "principal_refractive_indices": [2.002, 2.083, 2.083], "birefringence": 0.082, "reflectance_below_the_gap": 0.119, "electronic_polarisability_Å3_per_formula_unit": 29.1, "static_permittivity_tensor": null, "electronic_permittivity_tensor": [[4.34, 0, 0], [0, 4.34, 0], [0, 0, 4.01]], "born_charges_e": [{"site": "Ba1", "mean": 2.66, "tensor": [[3.03, 0, 0], [0, 3.03, 0], [0, 0, 1.94]]}, {"site": "Ba2", "mean": 2.71}, {"site": "Sr", "mean": 3.17, "tensor": [[2.85, 0, 0], [0, 2.85, 0], [0, 0, 3.82]]}, {"site": "Nb", "mean": 6.36, "tensor": [[6.85, 0, 0], [0, 6.85, 0], [0, 0, 5.39]]}, {"site": "O1", "mean": -2.84, "tensor": [[-1.84, 0, 0], [0, -4.12, -1.38], [0, -1.15, -2.55]]}, {"site": "O2", "mean": -2.58, "tensor": [[-3.08, 0.69, -0.94], [0.69, -2.28, 0.54], [-0.93, 0.54, -2.38]]}], "infrared_active_frequencies_cm-1": [-64, 89, 91, 103, 110, 124, 196, 208, 220, 292, 380, 402, 465, 529, 628, 803], "permittivity_that_each_adds": null, "other_optical_frequencies_cm-1": [-88, 43, 71, 76, 95, 223, 237, 265, 327, 384, 639, 830], "highest_polar_longitudinal_frequency_cm-1": 827}, "structure": {"cell": {"a": 5.958, "c": 7.643}, "sites": [["Ba", "1a", 0, 0, 0], ["Ba", "2d", "1/3", "2/3", 0.2972], ["Sr", "1b", 0, 0, 0.5], ["Nb", "2d", "1/3", "2/3", 0.8322], ["O", "3e", 0.5, 0, 0], ["O", "6i", 0.1771, 0.8229, 0.7023]], "relaxed_in": "r²SCAN", "starting_structure": "a calculated one from the Materials Project"}, "ground_state": {"method": "r²SCAN", "program": "dft", "energy_above_hull_meV_per_atom": 8, "magnetic_order": "none"}, "notes_on_the_results": {"notes": ["The static permittivity is too unsure to count as a result. A vibration at Γ is imaginary, at 88i cm⁻¹, so in r²SCAN the crystal would distort, unless zero-point motion or heat holds it. The ions' response holds only at a minimum. Moving the atoms along the vibration at 88i cm⁻¹ would lower the space group to P321. From the electrons and the real vibrations alone, the static permittivity would be 42.0 in the plane of a and b and 21.0 along c, with a mean of 35.0.", "The lowest optical vibration's kinetic energy is 100% O, and the highest one's 94% O.", "By site, the lowest vibration's kinetic energy is 84% O2 and 16% O1.", "The structure's symmetry forbids piezoelectricity.", "The remaining notes are on the crystal's structure and ground state.", "The crystal lies 8 meV per atom above another structure of this formula, a measured one (COD 2020161) in space group P6_3/m."]}, "run_times": {"this_property": ["r²SCAN DFPT Γ-point phonons, permittivity and Born charges with their ground state (15 atoms, 36 k-points, 36-point k-mesh for the density and further k-points of its own for the field's response): 26 s on 16 vCPUs (AMD EPYC)."]}}